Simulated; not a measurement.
{"reaction": "[Al(C₂O₄)(H₂O)₄]⁺ + C₂O₄²⁻ ⇌ [Al(C₂O₄)₂(H₂O)₂]⁻ + 2 H₂O", "what": "Binding of C₂O₄²⁻, to give Al(III) with 2 × oxalate, at a net charge of −1", "ligand": {"name": "oxalate", "as_a_neutral_molecule": "C₂H₂O₄", "SMILES_without_its_movable_protons,_and_with_its_donors_numbered": "[O-:1]C(=[O:2])C([O-:3])=[O:4]"}, "about": "An equilibrium in water at 25 °C and infinite dilution, of the sort that decides what wet etches, cleans and polishes dissolve and keep in solution. A complex here has one central atom, and is given in its lowest form found, with whatever number of bound waters that has. Ions and ligands are crossed to fill series, so many of these species would really precipitate, polymerise or react further, or form too slowly to be seen, and none of that is considered.", "series": ["Binding of C₂O₄²⁻, to give M(III) with 2 × oxalate, at a net charge of −1", "Binding of L, with a charge of −2, to give Al(III) with 2 × L, at a net charge of −1", "Binding of C₂O₄²⁻, to give Al(III) with n × oxalate, at a net charge of +3 − 2n"], "method": {"solvent": "There are two models of the water, both inside a continuum. The fuller one gives each solute 12 explicit outer waters, beyond any that are bound to its centre. The other has no outer waters. The continuum has no hydrogen bonds, and hydrates small or highly charged ions too weakly, so without outer waters a reaction that neutralises charge is often too favourable by many powers of ten.", "structures": "The learned potential OrbMol-v2, with a cheap continuum and corrections from DFT, searched the number of bound waters, the donors, the protons' places, the shape and the conformation. The lowest forms were then relaxed in B3LYP-D4 by PySCF, in C-PCM water with SMD's radii, with def2-SVP on H to F, def2-TZVP on heavier atoms (less the main groups' f functions), and diffuse functions on N, chalcogens and halogens. They were ranked by their free energy in ωB97M-V, the main method, less 8 kJ/mol for each bound water, which is our estimate of its gain from outer waters. The lowest was given outer waters, as were any close second and any likely form with one or two more bound waters, which may last only among outer ones. The lowest of those was then taken, by that method and the potential's vibrations, or by DFT's own where those were in doubt. It's used in every method. The model with no outer waters uses the form from which that cluster was begun, which needn't be its own lowest. Except under its clusters, a species is described below as it is with no outer waters.", "outer_waters": "The learned potential searched about 250 arrangements of the outer waters on that form, and B3LYP-D4 relaxed the whole of the likeliest cluster in which the solute keeps its protons and ligands. Its vibrations are from one-sided differences of DFT's forces, less the potential's estimate of their anharmonic error. A solute X has the chemical potential of X(H₂O)₁₂, less that of (H₂O)₁₂ at a twelfth of the liquid's concentration. One minimum so stands for the liquid's many arrangements. Bound waters may come off as it relaxes, which leaves more than 12 outer ones, and those further ones are subtracted at water's own chemical potential. The solute's conformation isn't searched again among the waters, so it may keep an inner hydrogen bond that they would really open. A free ligand, or an ion with only water's ligands, usually has the mean of two or three independent searches. Any CCSD(T) value with outer waters is ωB97M-V's, plus what CCSD(T) changes in the reaction without them, in which each proton is for this counted as H₃O⁺ less H₂O. There is none if a species has another form among the waters.", "free_energies": "All methods share the terms for nuclear motion: a rigid rotor with B3LYP-D4's unscaled harmonic vibrations, from differences of its forces, with Grimme's free-rotor entropy for modes under about 100 cm⁻¹. Small imaginary wavenumbers, which waters' nearly free turns often give, count as real. The terms include the spin's multiplicity and the symmetry number, which for a complex and its clusters is that of its donors on the nearest ideal polyhedron, halved if it's chiral and its ligand isn't. A linear complex has the whole molecule's, if that is larger. Other forms, conformers and orbital degeneracy aren't counted. Solutes are at 1 mol/L, and water is the pure liquid.", "energies": "Final energies are single points by PySCF, in the def2-TZVPD basis with density fitting, in SMD's continuum of water at 25 °C, with SMD18's radii for Br and I and at least 2 Å for each metal. Elements past Kr have def2's scalar-relativistic core potentials, and there is no other relativity, no spin–orbit coupling and no counterpoise correction. The second continuum is C-PCM, with 1.2 times the van der Waals radii (1.32 Å for H, and at least 2.4 Å for metals) and no surface tensions. The values in a vacuum are on the same structures. There most ions with two or more negative charges don't bind their last electrons, which only the basis holds in. CCSD(T) is a composite estimate of its basis limit in a vacuum, with ωB97M-V's solvation energy added: Hartree–Fock in quadruple zeta, MP2's correlation extrapolated from triple and quadruple zeta (both by PySCF), and Psi4's DLPNO-CCSD(T) less its local MP2 in triple zeta, with its normal cut-offs, but for a tight one on pairs and looser ones on triples. The bases are jun-cc-pV(n+d)Z for H, B to F and Al to Cl, cc-pwCVnZ for the d block, and aug-cc-pwCVnZ less its highest diffuse shell for the heavier p block, with core potentials from Cu on. The d block's outer cores and the heavier p block's d shells are correlated, and other cores are frozen. On 14 small reactions of ours, the local approximation was 0.014 eV (0.6% of their mean size) from canonical CCSD(T) on average, and at most 0.04 eV (3%), and bound every complex a little too weakly.", "water": "With outer waters, a water molecule's chemical potential is the step from (H₂O)₁₂ to (H₂O)₁₃, by the means of about 16 searches of each. Without them, it's that of one molecule in the continuum, at 55.34 mol/L.", "properties": "Charges, spins and Wiberg's bond orders are of ωB97M-V's orbitals in SMD, in intrinsic atomic orbitals that are built on the free atoms' Hartree–Fock orbitals. The frontier levels are that calculation's too, where the lowest empty one is often a diffuse state, and the dipole is about the centre of mass.", "tests": "Of 464 species that were searched again with twice the starts, 13 came out over 14 kJ/mol lower with outer waters, which is 2.5 powers of ten in a constant, and 13 as much higher. The largest fall was 25 kJ/mol. Of 925 searches of outer waters on ions that had several, 1 ended over 25 kJ/mol above their middle one, or the lower of two. Such a stray is left out, but wouldn't be noticed in a complex with a ligand, which nearly always has only one. In 189 reactions with no outer waters, ωB97M-V/def2-QZVPPD was 2.9 kJ/mol from the main method on average (4.2% of their free energies' mean size). In 189 reactions with no outer waters, ωB97M-V by Psi4 was 0.9 kJ/mol from the main method on average (1.3% of their free energies' mean size).", "runs": "The runs below include those on rival forms, whose warnings needn't apply to the forms that are used."}, "results": [{"model": "with 12 outer waters", "equation": "[Al(C₂O₄)(H₂O)₄]⁺ + C₂O₄²⁻ ⇌ [Al(C₂O₄)₂(H₂O)₂]⁻ + 2 H₂O", "known_error": "Against 553 binding constants that were measured, or follow from measured constants, ωB97M-V's values with 12 outer waters were 2.5 powers of ten off on average (50% of their mean size), with a mean error of +1.8. The other methods' average misses were: PBE0-D3(BJ) 3.3, r²SCAN-D4 2.9, CCSD(T) 2.5 (on 131). Between like-charged cases that differ only in the ion or the ligand, the 2741 changes were off by 67% of their measured mean size, and 92% of the 1754 of a power of ten or more had the right sign. Within one oxidation state, the 2708 changes were off by 67% of their measured mean size, and 92% of the 1736 of a power of ten or more had the right sign. The check of ωB97M-V, whose marks were 2 powers of ten, 50% and 85%, was missed. For the 172 with a ligand that we class, like this one, as binding by two donors, the mean error was +2.3, with a standard deviation of 1.8. For the 7 with this case's charges, the mean error was +0.3, with a standard deviation of 2.8. For the 10 with this ion, the mean error was +3.8, with a standard deviation of 4.7. For the 9 with this ligand, the mean error was +1.9, with a standard deviation of 1.5.", "scatter": "Independent searches of one solute's outer waters scatter by about 6 kJ/mol, which here is a standard deviation of about 1.5 in the value.", "log₁₀ K of binding": {"ωB97M-V": 5.1, "PBE0-D3(BJ)": 4.6, "r²SCAN-D4": 3.2, "CCSD(T)": 5.7}, "agreement": "The 4 methods agree in sign, and span 2.5, or 49% of ωB97M-V's value. They share the structures and the model of the water, whose errors aren't in that spread."}, {"model": "with no outer waters", "equation": "[Al(C₂O₄)(H₂O)₄]⁺ + C₂O₄²⁻ ⇌ [Al(C₂O₄)₂(H₂O)₂]⁻ + 2 H₂O", "known_error": "Against 553 binding constants that were measured, or follow from measured constants, ωB97M-V's values with no outer waters were 9.3 powers of ten off on average (185% of their mean size), with a mean error of +9.3. The other methods' average misses were: PBE0-D3(BJ) 10.0, r²SCAN-D4 10.1, LC-ωPBE-D3(BJ) 10.4, CCSD(T) 9.1 (on 188). Between like-charged cases that differ only in the ion or the ligand, the 2741 changes were off by 121% of their measured mean size, and 93% of the 1754 of a power of ten or more had the right sign. Within one oxidation state, the 2708 changes were off by 120% of their measured mean size, and 93% of the 1736 of a power of ten or more had the right sign. The check of ωB97M-V, whose marks were 2 powers of ten, 50% and 85%, was missed. For the 172 with a ligand that we class, like this one, as binding by two donors, the mean error was +9.8, with a standard deviation of 4.6. For the 7 with this case's charges, the mean error was +9.1, with a standard deviation of 3.3. For the 10 with this ion, the mean error was +20.4, with a standard deviation of 11.9. For the 9 with this ligand, the mean error was +8.8, with a standard deviation of 1.9.", "log₁₀ K of binding": {"ωB97M-V": 20.4, "PBE0-D3(BJ)": 20.1, "r²SCAN-D4": 19.9, "LC-ωPBE-D3(BJ)": 20.7, "CCSD(T)": 21.1}, "agreement": "The 5 methods agree in sign, and span 1.2, or 6% of ωB97M-V's value. They share the structures and the model of the water, whose errors aren't in that spread.", "in_another_continuum": {"ωB97M-V in C-PCM": 29.5}}], "free_energy's_parts_kJ_per_mol": {"ωB97M-V energy in a vacuum": -1156.0, "ωB97M-V SMD solvation": 1053.1, "B3LYP-D4 nuclear motion, with spin and symmetry": -13.7, "total with no outer waters": -116.7, "ωB97M-V change to the model with outer waters": 87.9, "total with 12 outer waters": -28.9}, "species": [{"species": "[Al(C₂O₄)(H₂O)₄]⁺", "spin": "singlet", "coordination_number": 6, "shape": "octahedral", "opposite_each_other": ["H₂O and H₂O", "H₂O and carboxyl O of C₂O₄", "H₂O and carboxyl O of C₂O₄"], "bonds_to_the_centre": [{"donor": "carboxyl O of C₂O₄", "B3LYP-D4_lengths_Å": [1.859, 1.87], "ωB97M-V_bond_orders": [0.42, 0.41]}, {"donor": "H₂O", "B3LYP-D4_lengths_Å": [1.907, 1.92, 1.938, 1.941], "ωB97M-V_bond_orders": [0.37, 0.36, 0.35, 0.35]}], "ωB97M-V_charges_e": {"Al": 1.54, "C₂O₄": -1.43, "H₂O, on average": 0.22}, "most_positive_proton": {"on": "O", "ωB97M-V_charge_e": 0.46, "B3LYP-D4_bond_length_Å": 0.973}, "ωB97M-V_levels_eV": {"highest filled": -10.187, "lowest empty": 0.379}, "ωB97M-V_dipole_D": 30.19, "ωB97M-V_SMD_solvation_energy_kJ_per_mol": -599.4, "CCSD_T1_diagnostic": 0.0136, "B3LYP-D4_zero_point_energy_kJ_per_mol": 339.6, "symmetry_number": 2, "searched": {"relaxations by the learned potential": 660, "constitutions ranked by DFT": 58, "forms that DFT began to relax": 9}, "its_clusters_with_outer_waters": [{"hydrogen_bonds_given_to_the_outer_waters": 8, "hydrogen_bonds_taken_from_them": 3, "ωB97M-V_charge_on_them_e": 0.57, "B3LYP-D4_bonds_to_the_centre_Å": {"carboxyl O of C₂O₄": [1.894, 1.907], "H₂O": [1.863, 1.893, 1.924, 1.944]}, "ωB97M-V_chemical_potential_less_that_with_no_outer_waters_kJ_per_mol": -76.0}]}, {"species": "C₂O₄²⁻", "spin": "singlet", "ωB97M-V_most_negative_donor's_charge_e": -0.78, "ωB97M-V_levels_eV": {"highest filled": -8.676, "lowest empty": 1.176}, "ωB97M-V_dipole_D": 0.0, "ωB97M-V_SMD_solvation_energy_kJ_per_mol": -932.7, "CCSD_T1_diagnostic": 0.0196, "B3LYP-D4_zero_point_energy_kJ_per_mol": 61.3, "symmetry_number": 4, "searched": {"relaxations by the learned potential": 176, "constitutions ranked by DFT": 1, "forms that DFT began to relax": 2}, "its_clusters_with_outer_waters": [{"hydrogen_bonds_given_to_the_outer_waters": 0, "hydrogen_bonds_taken_from_them": 8, "ωB97M-V_charge_on_them_e": -0.58, "ωB97M-V_chemical_potential_less_that_with_no_outer_waters_kJ_per_mol": -24.8}, {"hydrogen_bonds_given_to_the_outer_waters": 0, "hydrogen_bonds_taken_from_them": 8, "ωB97M-V_charge_on_them_e": -0.53, "ωB97M-V_chemical_potential_less_that_with_no_outer_waters_kJ_per_mol": -19.6}, {"hydrogen_bonds_given_to_the_outer_waters": 0, "hydrogen_bonds_taken_from_them": 8, "ωB97M-V_charge_on_them_e": -0.59, "ωB97M-V_chemical_potential_less_that_with_no_outer_waters_kJ_per_mol": -25.5}]}, {"species": "[Al(C₂O₄)₂(H₂O)₂]⁻", "spin": "singlet", "coordination_number": 6, "shape": "octahedral", "opposite_each_other": ["H₂O and carboxyl O of C₂O₄", "H₂O and carboxyl O of C₂O₄", "carboxyl O of C₂O₄ and carboxyl O of C₂O₄"], "bonds_to_the_centre": [{"donor": "carboxyl O of C₂O₄", "B3LYP-D4_lengths_Å": [1.868, 1.868, 1.893, 1.894], "ωB97M-V_bond_orders": [0.41, 0.41, 0.39, 0.39]}, {"donor": "H₂O", "B3LYP-D4_lengths_Å": [1.963, 1.966], "ωB97M-V_bond_orders": [0.33, 0.33]}], "ωB97M-V_charges_e": {"Al": 1.48, "C₂O₄, on average": -1.44, "H₂O, on average": 0.21}, "most_positive_proton": {"on": "O", "ωB97M-V_charge_e": 0.449, "B3LYP-D4_bond_length_Å": 0.972}, "ωB97M-V_levels_eV": {"highest filled": -10.023, "lowest empty": 0.649}, "ωB97M-V_dipole_D": 20.83, "ωB97M-V_SMD_solvation_energy_kJ_per_mol": -417.4, "CCSD_T1_diagnostic": 0.016, "B3LYP-D4_zero_point_energy_kJ_per_mol": 276.7, "symmetry_number": 1.0, "searched": {"relaxations by the learned potential": 924, "constitutions ranked by DFT": 80, "forms that DFT began to relax": 9}, "B3LYP-D4_harmonic_wavenumbers_cm⁻¹": "26 48 62 74 86 99 136 183 190 218 240 245 263 278 306 344 350 351 422 429 450 476 490 490 502 582 597 598 601 685 721 798 810 855 855 914 918 1297 1306 1394 1410 1587 1598 1715 1716 1729 1739 3731 3736 3802 3804", "B3LYP-D4_atoms_Å": "Al 0.000 0.000 0.000; O -0.147 -1.849 0.382; C 0.957 -2.510 0.308; O 1.100 -3.713 0.495; C 2.170 -1.594 -0.061; O 1.820 -0.359 -0.219; O 3.304 -2.042 -0.174; O -1.814 0.380 0.233; C -2.540 0.324 -0.836; O -3.745 0.530 -0.901; C -1.700 -0.046 -2.102; O -0.453 -0.215 -1.826; O -2.223 -0.150 -3.206; O 0.431 1.884 -0.358; O 0.217 0.361 1.918; H -0.296 2.527 -0.292; H 1.192 2.280 0.101; H -0.229 1.142 2.287; H 1.119 0.360 2.281", "its_clusters_with_outer_waters": [{"hydrogen_bonds_given_to_the_outer_waters": 4, "hydrogen_bonds_taken_from_them": 7, "ωB97M-V_charge_on_them_e": -0.02, "B3LYP-D4_bonds_to_the_centre_Å": {"carboxyl O of C₂O₄": [1.869, 1.879, 1.912, 1.918], "H₂O": [1.923, 1.93]}, "ωB97M-V_chemical_potential_less_that_with_no_outer_waters_kJ_per_mol": -29.6}], "the_first_cluster's_B3LYP-D4_atoms_Å": "Al 0.000 0.000 0.000; O 0.479 -1.735 0.645; C 1.710 -2.076 0.459; O 2.223 -3.150 0.744; C 2.522 -0.929 -0.217; O 1.786 0.065 -0.547; O 3.741 -0.997 -0.391; O -1.819 -0.148 0.448; C -2.611 -0.440 -0.514; O -3.842 -0.387 -0.462; C -1.854 -0.846 -1.814; O -0.582 -0.727 -1.677; O -2.455 -1.217 -2.819; O -0.260 1.783 -0.691; O 0.292 0.740 1.751; H -0.731 2.364 -0.042; H 0.564 2.267 -0.996; H -0.302 1.509 1.920; H 1.229 1.035 1.970; O -1.529 2.787 1.469; H -1.526 3.687 1.826; H -2.476 2.495 1.449; O 4.122 1.940 0.007; H 4.179 1.011 -0.287; H 3.408 2.327 -0.549; O -1.657 -3.533 0.346; H -0.879 -2.952 0.486; H -1.296 -4.431 0.363; O 2.440 1.632 -3.853; H 3.383 1.420 -3.933; H 1.978 0.750 -3.859; O 5.292 -2.189 1.584; H 4.790 -1.842 0.812; H 6.137 -1.715 1.565; O 1.984 2.926 -1.545; H 1.945 3.875 -1.739; H 2.156 2.477 -2.420; O -4.108 1.846 1.363; H -4.747 2.467 0.980; H -4.133 1.062 0.774; O 2.766 1.436 2.303; H 2.870 2.183 2.911; H 3.287 1.670 1.487; O 1.186 -0.769 -3.819; H 0.501 -0.906 -4.511; H 0.649 -0.779 -2.997; O -1.139 -1.275 -5.290; H -1.504 -0.531 -5.792; H -1.629 -1.266 -4.435; O -5.740 -0.818 -2.477; H -5.032 -0.689 -1.808; H -6.561 -0.630 -1.999; O 3.497 -1.045 3.453; H 3.271 -0.186 3.040; H 4.150 -1.450 2.841"}], "run_times": ["a search by a learned potential (OrbMol-v2, with a cheap continuum), with single points by B3LYP-D4 in C-PCM water in PySCF, 2 runs (22 to 25 atoms): 293 to 502 s each on 16 vCPUs (AMD EPYC).", "relaxation of the likeliest forms by B3LYP-D4 in C-PCM water, in PySCF, 3 runs (19 to 22 atoms): 174 to 1,111 s each on 8 vCPUs (AMD EPYC, Intel Xeon).", "a search by a learned potential (OrbMol-v2, with a cheap continuum), with single points and forces by B3LYP-D4 in C-PCM water in PySCF, 4 runs (22 to 25 atoms): 340 to 763 s each on 16 vCPUs (AMD EPYC, Intel Xeon).", "a search by a learned potential (OrbMol-v2, with a cheap continuum), with single points by B3LYP-D4 in C-PCM water in PySCF, 2 runs (3 to 6 atoms): 18 to 52 s each on 8 vCPUs (AMD EPYC).", "relaxation of the likeliest forms by B3LYP-D4 in C-PCM water, in PySCF, 2 runs (3 to 6 atoms): 17 to 27 s each on 4 vCPUs (AMD EPYC).", "vibrations by B3LYP-D4 in C-PCM water, in PySCF, 2 runs (3 to 6 atoms): 5 to 36 s each on 4 vCPUs (AMD EPYC).", "def2-TZVPD single points in PySCF, in four functionals in SMD water, and in ωB97M-V also in C-PCM and a vacuum, 10 runs (3 to 19 atoms): 11 to 1,237 s each on 4 vCPUs (AMD EPYC).", "vibrations by B3LYP-D4 in C-PCM water, in PySCF, 3 runs (19 atoms): 307 to 423 s each on 16 vCPUs (AMD EPYC).", "a search of outer waters by a learned potential (OrbMol-v2, with a cheap continuum), 5 runs (42 to 55 atoms): 415 to 1,568 s each on 32 vCPUs (AMD EPYC, Intel Xeon).", "relaxation with outer waters by B3LYP-D4 in C-PCM water, in PySCF, 5 runs (42 to 55 atoms): 591 to 2,362 s each on 16 vCPUs (AMD EPYC, Intel Xeon).", "vibrations with outer waters by B3LYP-D4 in C-PCM water, in PySCF, 8 runs (42 to 55 atoms): 1,340 to 2,714 s each on 32 vCPUs (AMD EPYC, Intel Xeon).", "def2-TZVPD single points in PySCF, in three functionals in SMD water, 2 runs (55 atoms): 733 to 872 s each on 32 vCPUs (AMD EPYC).", "def2-TZVPD single points in PySCF, in three functionals in SMD water, 3 runs (42 atoms): 539 to 714 s each on 16 vCPUs (AMD EPYC)."]}